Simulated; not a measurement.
{"formula": "TiVO4", "space_group": "I4_1md", "property": "band gap and magnetic moments under pressure", "method": {"name": "r²SCAN+U (U = 1.4 eV on Ti and 1 eV on V), from cells of slightly less and more volume with the shape and atoms relaxed, at 0 K", "program": "dft", "known_error": "In our tests of r²SCAN on nine mostly stiff crystals without moments, the gap's dE/d ln V was on average 1.0 eV from the measured one and its dE/dP 7 meV per GPa, though a soft crystal's error per GPa can be many times that, and those tests say nothing of a magnet's slopes."}, "notes": ["The remaining notes are on the crystal's structure and ground state.", "r²SCAN+U can choose the wrong magnetic order, or give one to a crystal that really has none.", "A U can give moments to a compound with one d electron that really has none, as it does the metal SrVO₃, and VO₂, whose ions really pair."], "caution": "The crystal's structure or ground state is in some doubt; see the notes after the results.", "values": {"gap_slope_with_pressure_meV_per_GPa": -6.3, "gap_slope_with_log_volume_eV": 1.56, "least_direct_gap_slope_with_log_volume_eV": 1.56, "log_moment_slope_with_log_volume": 0.61, "hydrostatic_bulk_modulus_GPa": 248}, "structure": {"cell": {"a": 6.401, "c": 5.936}, "sites": [["Ti", "4a", 0, 0, 0], ["V", "4a", 0, 0, 0.4961], ["O", "8b", 0, 0.1953, 0.2466], ["O", "8b", 0, 0.2046, 0.7482]], "relaxed_in": "r²SCAN+U (U = 1.4 eV on Ti and 1 eV on V)", "starting_structure": "a calculated one from the Alexandria database"}, "ground_state": {"method": "r²SCAN+U", "program": "dft", "energy_above_hull_meV_per_atom": 21, "band_gap_eV": 0.76, "magnetic_order": "ferromagnetic", "kind_of_order_is_decided_in_this_method": false}, "notes_on_the_results": {"notes": ["With 2% less and more volume (steps of 0.02 in ln V), and the shape and atoms relaxed, in the same magnetic order, the pressure changes by +5.20 and −4.73 GPa, which is a bulk modulus of 248 GPa. Each 1% of volume changes a by 0.37% and c by 0.27%.", "The r²SCAN+U gap changes by −30 meV when squeezed and by +32 meV when stretched, so dE/d ln V is 1.56 eV and dE/dP is −6.3 meV per GPa.", "The gap stays direct, so the least direct gap has nearly the same slope.", "The integral of the spin density's size, which is 0.21 μB per atom, changes by −1.18% when squeezed and by +1.27% when stretched, so d ln m/d ln V is 0.61. The net moment doesn't change.", "The remaining notes are on the crystal's structure and ground state.", "Another structure of this formula, one from Alexandria in space group C2/m, lies 16 meV per atom below the crystal.", "The magnetic order is undecided, since the lowest states are too close to rank with confidence.", "The gap depends on the order: in r²SCAN+U and on the same k-points, another state, with opposed spins and no net moment, has a gap that is 0.22 eV wider."]}, "run_times": {"this_property": ["r²SCAN+U relaxation in a fixed cell, 5 runs (12 atoms, 7×7×7 k-mesh, spin-polarised): from 15 s (2 steps) to 37 s (6 steps) on 16 vCPUs (AMD EPYC), summing to 1.9 min.", "r²SCAN+U single point with band energies, 3 runs (12 atoms, 7×7×7 k-mesh, bands at 38 k-points, spin-polarised): 11 to 12 s each on 16 vCPUs (AMD EPYC), summing to 34 s.", "Together these used 40 vCPU-minutes."]}}